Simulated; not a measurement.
{"property": "adsorption energy", "adsorbate": "H2O2", "adsorbate_name": "hydrogen peroxide", "adsorbate_formula": "H2O2", "surface": "bare bixbyite In₂O₃(111)", "series": ["Adsorption of oxidants on bare bixbyite In₂O₃(111), changing the oxidant", "Adsorption of H2O2 on bare oxides, changing the oxide", "Adsorption of H2O2 on bixbyite In₂O₃(111), changing how the surface is ended"], "definition": "The energy of the slab with one adsorbate, less those of the relaxed clean slab and the free adsorbate, so that a negative one means binding. It has no zero-point, thermal or spin–orbit term.", "method": "Plane-wave PAW DFT, with a dipole correction and Gaussian smearing of 0.01 eV, extrapolated to none. r²SCAN+rVV10 relaxed the slabs at a cutoff of 570 eV with the Γ point. rev-vdW-DF2, RPBE-D3, HSE06-D3 and ωB97M-V are self-consistent single points on those structures, at 510 eV (570 for ωB97M-V). D3 is the dftd3 library's, with zero damping for RPBE and Becke–Johnson damping for HSE06. The free adsorbate is in a box, at Γ. The DFT code's cutoffs are the middle of a smooth edge, and its single points have its search for lower electronic states. The slab's runs have no spin, and that with the adsorbate was tested for a magnetic state.", "slab": "The slab was cut from the bulk crystal, with 3 trilayers, of which the lowest is held. Its back is bare and relaxed. Its cell has 72 O and 48 In, and one adsorbate on one side, which is 0.56 per nm².", "search": "The learned potential PET-MAD with D3 proposed poses from 80 starts and 48 further moves, and a second search proposed other sites for a product. DFT took a few steps in 13 trials, and went on to relax 5. The search was for the whole molecule, and didn't look for its reactions, whose products may lie much lower. Starts were put in contact, so a barrier may lie between the gas and a structure here.", "known_errors": "Against 25 measured energies of small molecules on bare MgO, TiO₂ and ZnO, r²SCAN+rVV10 passed our check. It missed them by 0.12 eV on average (20% of their mean), always binding too strongly, and changes between like cases by 0.08 eV (23%). The other methods' errors in the energies were 9% in rev-vdW-DF2, 17% in RPBE-D3, 24% in HSE06-D3 and 19% in ωB97M-V. In 76 adsorptions of molecules on silicon and, less often, its oxide and nitride, mostly weak ones, the mean differences from our values corrected to CCSD(T) were 8% (0.05 eV) for r²SCAN+rVV10, 10% for rev-vdW-DF2, 12% for ωB97M-V, 15% for RPBE-D3 and 17% for HSE06-D3. In 70 random cases, two searches that were at least as thorough as this one differed by over 0.05 eV in five (by up to 1.2 eV, or about 50%), and in a sixth only one of them found a minimum with the molecule whole. So a lower structure is missed in a few per cent or more. In 25 cases, 1.3 to 2 times the area moved the energy by 0.02 eV on average (1%), and 0.19 at most. In 27 cases on nine crystalline faces, a slab half as thick again moved it by 0.01 eV on average (1%) and 0.08 at most, but on rutile TiO₂(110) the thickness moved it by up to 0.3 eV (12%).", "adsorption_energy_eV": {"r²SCAN+rVV10": -1.26, "rev-vdW-DF2": -1.04, "RPBE-D3": -0.89, "HSE06-D3": -1.13, "ωB97M-V": -1.2}, "agreement": "The 5 functionals agree on the sign. They span 0.37 eV, or 29% of r²SCAN+rVV10's value.", "lower_product_from_another_start": {"about": "So in r²SCAN+rVV10 the whole adsorbate is at best metastable. The barrier to this wasn't calculated and may be high, and other products may lie lower.", "binding": "It is split into HO2 (bonded to the surface's In) and H (bonded to the surface's O). Within the adsorbate 1 O–H bond opened.", "energy_from_the_same_zero_eV": {"r²SCAN+rVV10": -2.24, "rev-vdW-DF2": -1.86, "RPBE-D3": -1.6, "HSE06-D3": -2.01, "ωB97M-V": -2.25}}, "log10_of_the_desorption_rate_per_s": {"about": "Only an estimate, which takes the binding energy for the barrier. Its prefactor of 1e15 per second is assumed, and could be off by two or three powers of ten. Each 0.1 eV of error in the energy is about another, and r²SCAN+rVV10 mostly binds too strongly, so the true rate is probably higher, and may lie outside the range. A reaction may come first.", "150 °C": {"r²SCAN+rVV10": 0, "range_over_the_functionals": [0, 4]}, "300 °C": {"r²SCAN+rVV10": 4, "range_over_the_functionals": [4, 7]}}, "in_r²SCAN+rVV10": {"geometry": {"about": "A bond here is a distance within 0.4 Å of the sum of two covalent radii, or 0.3 Å with H.", "binding": "1 of its O is bonded to 1 In of the surface. It donates 1 hydrogen bond.", "bonds_to_the_surface": {"adsorbate O (which had bonds to 1 H and 1 O) to surface In (which had bonds to 5 O)": {"ang": [2.36], "bond_index_ICOBI": [0.23]}}, "hydrogen_bonds_ang": [{"adsorbate O–H···O": 1.57}], "height_of_its_lowest_O_over_the_outermost_O_ang": 1.06, "its_most_changed_bonds_free_and_adsorbed_ang": {"O–H": [[0.965, 1.029], [0.966, 0.97]], "O–O": [[1.451, 1.457]]}, "angles_free_and_adsorbed_deg": {"at its bonded O": [[100.2], [102.7]]}, "largest_move_in_the_slab_but_for_H_ang": {"O": 0.07}, "shortest_distance_to_its_periodic_images_ang": 12.2}, "parts_of_the_energy_eV": {"straining_the_slab": 0.09, "straining_the_adsorbate": 0.12, "joining_the_two_in_those_shapes": -1.47}, "rVV10's_term_within_the_whole_eV": -0.18, "bader_charges_e": {"net_on_the_adsorbate's_atoms": -0.03, "at_its_closest_bonds_before_and_after": {"adsorbate O (which had bonds to 1 H and 1 O)": [-0.57, -0.67], "surface In (which had bonds to 5 O)": [1.89, 1.95]}}, "dipole_of_the_free_adsorbate_debye": 1.75, "shift_of_the_vacuum_level_on_adsorption_eV": -0.1, "vibrations": {"about": "Harmonic and unscaled. The slab is fixed. Modes against the surface are rough, and those under 100 cm⁻¹ aren't listed.", "free_per_cm": [3758, 3757, 1439, 1333, 942, 377], "adsorbed_per_cm": [3700, 2590, 1620, 1308, 1000, 918, 523, 305, 213, 129, 102], "change_of_zero_point_energy_on_adsorption_eV": 0.05}, "other_relaxed_structures": [{"binding": "1 of its O is bonded to 1 In of the surface. It donates 2 hydrogen bonds.", "closest_bonds": ["adsorbate O (which had bonds to 1 H and 1 O) to surface In (which had bonds to 5 O), 2.33 Å"], "energy_from_the_same_zero_eV": -1.21}], "structure": {"about": "In Å, from the slab's nearest atom, with z along the outward normal.", "cell_ang": [[14.324, 0.0, 0.0], [-7.162, 12.405, 0.0], [0.0, 0.0, 25.0]], "adsorbate": ["O 1.50 -1.45 1.47", "O 0.75 -2.62 1.04", "H 0.92 -0.72 1.05", "H 0.08 -2.71 1.74"], "nearest_atoms_of_the_slab": ["O 0.00 0.00 0.00", "In -0.26 -1.93 -0.99", "In 1.60 0.89 -1.17", "O -1.99 -3.08 -0.38", "O 0.28 -3.91 -1.69", "O 1.57 -1.27 -1.89", "O 3.54 0.24 -0.55", "In 3.63 -1.70 -1.32", "In 1.81 -5.29 -1.13", "In -1.74 1.03 -0.81", "O 3.50 -3.78 -1.40", "In -1.56 -5.06 -0.91"]}}, "orbital_levels_from_the_vacuum_eV": {"about": "A thin slab's edges differ from a thick crystal's, and may be those of either face. An empty level within 1.2 eV of the vacuum is left out.", "r²SCAN+rVV10": {"clean_slab_over_the_whole_zone": {"highest_filled": -6.5, "lowest_empty": -5.09}, "free_adsorbate": {"highest_filled": -6.84}, "with_the_adsorbate_on_the_mesh": {"highest_filled": -6.42, "lowest_empty": -4.98, "shares_of_those_on_the_adsorbate": [0.0, 0.01]}}, "HSE06": {"clean_slab_over_the_whole_zone": {"highest_filled": -7.18, "lowest_empty": -4.79}, "free_adsorbate": {"highest_filled": -7.98}, "with_the_adsorbate_on_the_mesh": {"highest_filled": -7.11, "lowest_empty": -4.68, "shares_of_those_on_the_adsorbate": [0.0, 0.01]}}}, "runs_below": "They are those on the slab with its adsorbate, and any that ran out of memory. The references' had like inputs, and are left out with their warnings. The first steps were stopped after six on purpose, which the DFT code can call a failure.", "run_times": ["search for poses with the learned potential PET-MAD-S 1.6.0 and D3 (124 atoms): 1,225 s on 16 vCPUs (AMD EPYC).", "r²SCAN+rVV10 first steps from several poses in the DFT code, 4 runs (124 atoms): 347 to 782 s each on 8 vCPUs (Intel Xeon).", "r²SCAN+rVV10 relaxation, 5 runs (124 atoms): 117 to 407 s each on 8 vCPUs (AMD EPYC, Intel Xeon).", "relaxations with a learned potential, and not DFT (124 atoms): 25 s on one shared H100.", "r²SCAN+rVV10 forces at displaced structures, for vibrations, in the DFT code (124 atoms): 1,689 s on 8 vCPUs (Intel Xeon).", "r²SCAN+rVV10 single point, 3 runs (124 atoms): 120 to 598 s each on 8 vCPUs (AMD EPYC, Intel Xeon).", "rev-vdW-DF2 and RPBE single points, 2 runs (124 atoms): 63 to 83 s each on 8 vCPUs (AMD EPYC).", "HSE06 single point, 2 runs (124 atoms): 478 to 848 s each on 8 vCPUs (Intel Xeon).", "run in the DFT code that needed more memory, 2 runs: 664 to 831 s each on 8 vCPUs (AMD EPYC, Intel Xeon).", "ωB97M-V single point, 2 runs (124 atoms): 1,231 to 1,482 s each on 16 vCPUs (Intel Xeon)."]}